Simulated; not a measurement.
{"formula": "FePd2Te2", "space_group": "Ibam", "property": "magnetic ground state among collinear orders", "method": {"name": "r²SCAN", "program": "dft", "known_error": "On metals of V to Ni other than oxides and halides in our tests, it told rightly whether a magnet has a net moment or is an antiferromagnet in 82 of 96, made strong magnets' net moments 14% too large on average, and gave moments to 13 of 22 that have no magnetic order. Its competing phases and elements may have used any of our builds. Put on one zero, their energies agreed within 0.13 meV per atom in nine of ten, but about one magnetic run in fifty ended in another state."}, "notes": ["The moments are spins alone, and a site's is that within a sphere whose radius is about 0.4 of its atom's shortest bond.", "The values with spin–orbit coupling rest on a further run, with no atom moved and the spins started along c. All the others leave it out.", "Moments that are too large can reverse the polarisation's sign, as they do in iron.", "In our tests r²SCAN made most magnetic metals' net moments too large, a few by over half. A weak moment can be several times too large, and even a large one may not be real.", "r²SCAN puts the magnetic metals Cr, Fe and Co too low in energy beside many of their compounds, so this crystal's energy above the hull may be too high."], "caution": "Some of these results are doubtful; see the notes after them.", "structure": {"cell": {"a": 6.198, "b": 14.793, "c": 4.801}, "sites": [["Fe", "4a", 0, 0, 0.25], ["Pd", "8j", 0.1367, 0.4249, 0], ["Te", "8j", 0.2288, 0.1344, 0]], "relaxed_in": "r²SCAN", "starting_structure": "a calculated one from the Open Quantum Materials Database"}, "values": {"magnetic_order": "ferromagnetic", "kind_of_order_is_decided_in_this_method": true, "net_moment_μB_per_formula_unit": 2.88, "magnetisation_T": 0.3, "site_moments_μB": {"Fe": 2.95, "Te": -0.04}, "spin_polarisation_at_fermi_level_percent": -17, "with_spin_orbit": {"sizes_of_spin_moments_μB": {"Fe": 2.95}, "net_spin_moment_μB_per_formula_unit": 2.89}, "without_it_on_the_same_k_points": {"sizes_of_spin_moments_μB": {"Fe": 2.95}, "net_spin_moment_μB_per_formula_unit": 2.89}, "list_of_orders": [{"order": "parallel spins", "energy_meV_per_magnetic_atom": 0}, {"order": "spins opposed in none of the Fe–Fe pairs at 2.40 Å, none at 6.22 Å and half at 7.95 Å", "energy_meV_per_magnetic_atom": 3.0}, {"order": "spins opposed in none of the Fe–Fe pairs at 2.40 Å, none at 6.22 Å and all at 7.95 Å", "energy_meV_per_magnetic_atom": 8.1}, {"order": "spins opposed in none of the Fe–Fe pairs at 2.40 Å, all at 6.22 Å and half at 7.95 Å", "energy_meV_per_magnetic_atom": 39}, {"order": "spins opposed in all of the Fe–Fe pairs at 2.40 Å, none at 6.22 Å and none at 7.95 Å", "energy_meV_per_magnetic_atom": 316}]}, "ground_state": {"method": "r²SCAN", "program": "dft", "energy_above_hull_meV_per_atom": 75}, "notes_on_the_results": {"notes": ["By their coarse meshes of k-points, the list's energies can be several meV off.", "The polarisation is averaged over about 0.1 eV, and is negative since it favours the minority spin.", "The crystal's relaxation moved far from the starting structure.", "This is the lowest state found from 15 collinear starts. The list's distances and energies, per Fe, are from rougher runs with fewer k-points, on the structure relaxed from parallel spins. With the two compared states relaxed and with the full k-points, the best other state of short period (spins opposed in none of the pairs at 2.40 Å, none at 6.22 Å and all at 7.95 Å) lies 4.2 meV per Fe higher. An order that turns over less often, as with two layers up and two down, or unevenly, as with one spin in four, lies closer to parallel spins, at +3.0 meV per Fe in the rougher runs, but isn't counted as the best other state. The list leaves out further states, from +77 up."]}}